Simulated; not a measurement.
{"formula": "DyPdBi", "space_group": "F-43m", "property": "piezoelectric response", "method": {"name": "r²SCAN, from the Berry phases and stresses of strained cells, the Born charges and the vibrations at Γ, at 0 K", "program": "our DFT code", "known_error": "In our tests of r²SCAN on three crystals like wurtzite, d₃₃ was 2 to 20% from the measured one, and a soft crystal's coefficients, or those whose electrons' and atoms' parts largely cancel, can be much further off; none of those tests used our PAW files with 4f in the core."}, "notes": ["The values leave out spin–orbit coupling.", "The remaining notes are on the crystal's structure and ground state.", "Dy is calculated as trivalent, with its 4f electrons held in the core, so their moment and levels are left out. Its PAW file is pslibrary's, regenerated with an added f projector that was set by agreement with VASP.", "Without spin–orbit coupling, the gap in r²SCAN of a compound of Pb, Bi or Po can be far wider than the real one, as it is in PbTe and Bi₂Te₃.", "The ground state's values with spin–orbit coupling are our DFT code's without it, plus the changes that VASP finds in r²SCAN, since our DFT code can't add it with our PAW files that hold 4f electrons in the core."], "caution": "Some of these results are doubtful; see the notes after them.", "structure": {"cell": {"a": 6.668}, "sites": [["Dy", "4a", 0, 0, 0], ["Pd", "4c", 0.25, 0.25, 0.25], ["Bi", "4b", 0.5, 0.5, 0.5]], "relaxed_in": "r²SCAN", "starting_structure": "a calculated one from the Materials Project"}, "values": {"largest_longitudinal_e_C_per_m2": null, "largest_longitudinal_d_pC_per_N": null, "largest_shear_d_pC_per_N": null, "size_of_hydrostatic_d_pC_per_N": null, "largest_longitudinal_g_mV_m_per_N": null, "largest_thickness_coupling_k2_percent": null, "largest_shear_thickness_coupling_k2_percent": null, "largest_clamped_film_e31f_C_per_m2": null, "largest_harvesting_figure_GPa": null, "e_C_per_m2": null, "d_pC_per_N": null}, "ground_state": {"method": "r²SCAN", "program": "our DFT code", "energy_above_hull_meV_per_atom": 0, "magnetic_order_without_4f_moments": "none"}, "notes_on_the_results": {"notes": ["No reliable coefficients were found. A strained cell's Berry phase couldn't be found, as happens where a gap nearly closes.", "Its numbers would have been too unsure to count in any case. In r²SCAN the gap is only 0.09 eV, under our limit of 0.1 eV, below which the response to a field may not be converged."]}, "run_times": {"this_property": ["Our DFT code, r²SCAN DFPT Γ-point phonons, permittivity and Born charges with their ground state (3 atoms, 8×8×8 k-mesh, 10×10×10 non-uniform k-mesh for the field's response in a reduced basis): 4.4 min on 4 vCPUs (Intel Xeon).", "Our DFT code, r²SCAN single point with Berry-phase polarisation (3 atoms, 10×10×10 k-mesh): 24 s on 4 vCPUs (Intel Xeon).", "Our DFT code, r²SCAN single point with Berry-phase polarisation, stopped by an error, 2 runs (3 atoms, 10×10×10 k-mesh): 8 to 10 s each on 16 vCPUs (AMD EPYC).", "Together these used 24 vCPU-minutes."]}}